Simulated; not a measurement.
{"formula": "GaN", "crystal": "GaN", "space_group": "P6_3mc", "property": "how much a point defect lowers the lattice thermal conductivity", "of": {"defect": "Co on Ga's site", "site": "2b (0.3333, 0.6667, 0)", "charge": -1, "unpaired_electrons": 3, "guest's_distance_from_that_site_in_r²SCAN_Å": 0.0, "masses_amu": {"Co": 58.9, "Ga": 69.7}, "1e20_per_cm3_as_percent_of_the_atoms": 0.11}, "series": ["Defects on Ga's site in GaN, at a charge of −1, as scatterers of heat", "Co on Ga's site in GaN, at each charge, as a scatterer of heat", "Co on Ga's site in different crystals, at a charge of −1, as a scatterer of heat"], "method": {"programs": "VASP 6.6.1 for the forces, phono3py 4.13 for three-phonon scattering and the Boltzmann equation, FourPhonon 1.3 for four-phonon scattering, and our own scripts for the sum over the three lowest branches, isotope scattering (by Tamura's formula), relaxations, force constants and T-matrix", "steps": ["The defect's spin and starting structure were taken from a separate search of ours in VASP, among several structures. By that search's energies in r²SCAN, set against HSE06's band edges, this is its stable charge for Fermi levels from 1.8 to 3.21 eV above the valence-band top, in a gap of 3.21 eV.", "It was relaxed in r²SCAN in supercells of 72 and 192 sites, and from r²SCAN's structure in HSE06 and in PBEsol in 72, each at that method's own lattice constants, in a uniform background charge, with its spin held. Since one k-point can distort a defect in the small supercell, r²SCAN relaxed it there with 3 symmetric ones, and the force that one alone then leaves was taken out of the other two methods' relaxations. Its distances and stretching constants are given for the large supercell in r²SCAN, and for the small one in the other two. ", "In each of those, force constants were calculated for the guest and its first neighbours, and for any far-moved or spin-bearing atoms and their neighbours, by moves of ±0.02 Å, with symmetry used for equivalent atoms. In r²SCAN's small supercell that was done for the nearest 18 atoms, out to about the second neighbours, and every method takes the outer ones' part from there. HSE06 and PBEsol take the change from the small supercell to the large one from r²SCAN. Further out, to about 9 Å, the change in the force constants comes from the defect's strain and the pure crystal's third-order constants.", "Each phonon's rate of scattering is the T-matrix's, which holds to all orders for one defect in an endless crystal (after Mingo and others, 2010). It's averaged over the defect's orientations, multiplied by the concentration, and added to the phonon's other rates. A rate that is given for a frequency is a weighted mean over the phonons within about 12% of it, each scaled to it as the fourth power (or within about 20% and as the square, for the pure crystal's). So near a sharp resonance it can be far from the rate at that very frequency. Mass and bonds interfere, so their separate parts don't add up to the whole. A resonance here is a frequency at which one scattering channel's phase shift rises through an odd multiple of π/2, where that channel scatters as strongly as it can. It may be sharp or very broad, and is counted only if the shift goes on by at least 0.1π before it falls back. The shifts are found with the crystal's spectrum smoothed over about 0.2% of its highest frequency, so a resonance that needs a sharper feature of that spectrum, such as a flat band's edge, isn't counted. In 200 tests on coarser grids of frequencies and wavevectors, 96% gave the same result within 3%. In the others the lowest resonance moved by up to 60%, or was found on only one grid.", "The pure crystal was relaxed in each method, at 0 K and with no thermal expansion. HSE06's was relaxed in r²SCAN with the hybrid's change in the forces and stress added, as found in a supercell of 72 atoms.", "Its harmonic force constants come from moving each atom by ±0.02 Å, in r²SCAN in a supercell of 192 atoms. HSE06's and PBEsol's are those, plus the method's own difference from r²SCAN in 72 atoms. Each supercell has one k-point, away from Γ, and a cutoff of 420 eV. The dipoles' long-range part has VASP's Born charges in PBEsol, and the electronic permittivity in r²SCAN from our DFT code. It's multiplied by 1.05 in HSE06 and 0.91 in PBEsol, as fitted to their distant force constants.", "Its third- and fourth-order constants were fitted to the forces in small, randomly shaken supercells, in r²SCAN and in PBEsol. HSE06 has no fit of its own. It takes r²SCAN's, with the third order multiplied by 0.99, the ratio of the two methods' cubic forces in one shaken supercell.", "The conductivity is the lattice's alone, with three-phonon, four-phonon and natural isotope scattering, and is a mean over directions unless one is named. Relaxation times were summed over a mesh of 10,935 wavevectors, except in the three lowest branches, which our own script summed over 6,000 distinct ones that crowd towards Γ. There the three- and four-phonon rates are interpolated, with the three-phonon ones near Γ calculated on meshes two and four times as fine. For longer waves than were calculated, both are taken to fall as the square of the frequency. What the full solution of the Boltzmann equation adds to the relaxation times' result was taken from a mesh of 2,025 wavevectors, and the tunnelling between branches was added."], "known_error": "This method missed our pass mark against measurements at 300 K. For 11 impurities that give few free carriers, r²SCAN's added thermal resistivity is typically off by a factor of 1.6, either way, where the mark was 1.5. The worst three are off by 2.5 to 3, and the conductivity itself typically by 22%. Of 21 pairs of their samples that differ clearly, 15 are in the right order. A twelfth impurity gave no result. It's much worse for dopants that give free carriers. For five in Si, 3C-SiC and GaN, the measured added resistivity is typically four times r²SCAN's, and can be far more, probably because the carriers' own scattering is left out. So these values aren't those of a crystal with that many free carriers. The change in the force constants is cut off beyond the nearest atoms, in every method alike. Against r²SCAN's own forces for a frozen sound wave, on ten dopants, that put the bonds' part of the scattering off by about 10% in the middle of the acoustic band, and by a typical factor of 1.5 (2.7 at worst) at the lowest frequencies tested, either way. Against published calculations of 12 defects, r²SCAN's added resistivity is within 40% for nine. For three shallow dopants it's about two to four times smaller than theirs, which we haven't explained."}, "results": {"r²SCAN": {"mean_conductivity_at_300_K_without_free_carriers_W_per_m_K": {"pure": 236, "1e17 per cm³": 236, "1e18 per cm³": 236, "1e19 per cm³": 229, "1e20 per cm³": 186, "1e21 per cm³": 92.5}, "defects_per_cm3_that_lower_it_by": {"a tenth": 3.6e+19, "half": 5.3e+20}, "with_1e20_defects_per_cm3": {"fall_at_300_K_percent": 22, "added_thermal_resistivity_at_300_K_m_K_per_kW": 1.2, "conductivity_at_300_K_with_part_of_the_scattering_W_per_m_K": {"the change of mass alone": 224, "the change of the bonds alone": 172}, "other_conductivities_W_per_m_K": {"across c, at 300 K": {"pure": 234, "with_defects": 183}, "along c, at 300 K": {"pure": 241, "with_defects": 190}, "at 200 K": {"pure": 388, "with_defects": 290}, "at 400 K": {"pure": 169, "with_defects": 138}, "at 600 K": {"pure": 106, "with_defects": 91.0}, "with boundaries that limit free paths to 20 nm, at 300 K": {"pure": 21.3, "with_defects": 19.3}, "with boundaries that limit free paths to 100 nm, at 300 K": {"pure": 61.5, "with_defects": 50.7}, "with boundaries that limit free paths to 1000 nm, at 300 K": {"pure": 147, "with_defects": 112}}, "below_which_half_of_the_heat_is_carried_by_relaxation_times_at_300_K": {"frequency_THz": {"pure": 3.5}, "free_path_nm": {"pure": 350}}, "mean_scattering_rates_of_phonons_at_300_K_per_ns": {"1 THz": {"by_the_defects": 0.024, "by_their_mass_alone": 0.0011, "by_their_bonds_alone": 0.023, "in_the_pure_crystal": 1.3}, "1.5 THz": {"by_the_defects": 0.12, "by_their_mass_alone": 0.0056, "by_their_bonds_alone": 0.12, "in_the_pure_crystal": 2.2}, "2 THz": {"by_the_defects": 0.37, "by_their_mass_alone": 0.019, "by_their_bonds_alone": 0.37, "in_the_pure_crystal": 3.9}, "3 THz": {"by_the_defects": 1.9, "by_their_mass_alone": 0.11, "by_their_bonds_alone": 2.3, "in_the_pure_crystal": 12}, "4 THz": {"by_the_defects": 8.6, "by_their_mass_alone": 0.56, "by_their_bonds_alone": 18, "in_the_pure_crystal": 30}, "6 THz": {"by_the_defects": 19, "by_their_mass_alone": 3.8, "by_their_bonds_alone": 29, "in_the_pure_crystal": 27}}}, "lowest_resonance": "none up to 8 THz, below which over 90% of the pure crystal's heat is carried", "the_guest's_neighbours": [{"to": "3 N", "distance_Å": 2.01, "stretching_constant_eV_per_Å2": 5.8}, {"to": "1 N", "distance_Å": 2.02, "stretching_constant_eV_per_Å2": 5.4}], "Ga's_neighbours_in_the_pure_crystal": [{"to": "4 N", "distance_Å": 1.95, "stretching_constant_eV_per_Å2": 8.2}], "principal_stiffnesses_against_moving_that_atom_alone_eV_per_Å2": {"Co": [11.8, 12.4, 12.4], "Ga in the pure crystal": [18.7, 19.2, 19.2]}}, "HSE06": {"mean_conductivity_at_300_K_without_free_carriers_W_per_m_K": {"pure": 234, "1e17 per cm³": 234, "1e18 per cm³": 234, "1e19 per cm³": 229, "1e20 per cm³": 194, "1e21 per cm³": 102}, "defects_per_cm3_that_lower_it_by": {"a tenth": 4.9e+19, "half": 7e+20}, "with_1e20_defects_per_cm3": {"fall_at_300_K_percent": 17, "added_thermal_resistivity_at_300_K_m_K_per_kW": 0.9, "conductivity_at_300_K_with_part_of_the_scattering_W_per_m_K": {"the change of mass alone": 223, "the change of the bonds alone": 180}, "other_conductivities_W_per_m_K": {"across c, at 300 K": {"pure": 235, "with_defects": 193}, "along c, at 300 K": {"pure": 234, "with_defects": 194}, "at 200 K": {"pure": 390, "with_defects": 307}, "at 400 K": {"pure": 167, "with_defects": 142}, "at 600 K": {"pure": 104, "with_defects": 92.7}, "with boundaries that limit free paths to 20 nm, at 300 K": {"pure": 21.5, "with_defects": 19.8}, "with boundaries that limit free paths to 100 nm, at 300 K": {"pure": 60.9, "with_defects": 52.4}, "with boundaries that limit free paths to 1000 nm, at 300 K": {"pure": 144, "with_defects": 116}}, "below_which_half_of_the_heat_is_carried_by_relaxation_times_at_300_K": {"frequency_THz": {"pure": 3.4}, "free_path_nm": {"pure": 370}}, "mean_scattering_rates_of_phonons_at_300_K_per_ns": {"1 THz": {"by_the_defects": 0.02, "by_their_mass_alone": 0.001, "by_their_bonds_alone": 0.019, "in_the_pure_crystal": 1.2}, "1.5 THz": {"by_the_defects": 0.099, "by_their_mass_alone": 0.0054, "by_their_bonds_alone": 0.097, "in_the_pure_crystal": 2.1}, "2 THz": {"by_the_defects": 0.3, "by_their_mass_alone": 0.018, "by_their_bonds_alone": 0.31, "in_the_pure_crystal": 3.9}, "3 THz": {"by_the_defects": 1.5, "by_their_mass_alone": 0.1, "by_their_bonds_alone": 1.8, "in_the_pure_crystal": 12}, "4 THz": {"by_the_defects": 6.1, "by_their_mass_alone": 0.5, "by_their_bonds_alone": 13, "in_the_pure_crystal": 30}, "6 THz": {"by_the_defects": 13, "by_their_mass_alone": 3.7, "by_their_bonds_alone": 24, "in_the_pure_crystal": 29}}}, "lowest_resonance": "none up to 8 THz, below which over 90% of the pure crystal's heat is carried", "the_guest's_neighbours": [{"to": "3 N", "distance_Å": 2.01, "stretching_constant_eV_per_Å2": 6.1}, {"to": "1 N", "distance_Å": 2.03, "stretching_constant_eV_per_Å2": 5.6}], "Ga's_neighbours_in_the_pure_crystal": [{"to": "3 N", "distance_Å": 1.94, "stretching_constant_eV_per_Å2": 8.1}, {"to": "1 N", "distance_Å": 1.95, "stretching_constant_eV_per_Å2": 7.6}], "principal_stiffnesses_against_moving_that_atom_alone_eV_per_Å2": {"Co": [12.6, 13.1, 13.1], "Ga in the pure crystal": [18.4, 19.4, 19.4]}}, "PBEsol": {"mean_conductivity_at_300_K_without_free_carriers_W_per_m_K": {"pure": 221, "1e17 per cm³": 221, "1e18 per cm³": 220, "1e19 per cm³": 212, "1e20 per cm³": 166, "1e21 per cm³": 81.7}, "defects_per_cm3_that_lower_it_by": {"a tenth": 2.9e+19, "half": 4.5e+20}, "with_1e20_defects_per_cm3": {"fall_at_300_K_percent": 25, "added_thermal_resistivity_at_300_K_m_K_per_kW": 1.5, "conductivity_at_300_K_with_part_of_the_scattering_W_per_m_K": {"the change of mass alone": 210, "the change of the bonds alone": 157}, "other_conductivities_W_per_m_K": {"across c, at 300 K": {"pure": 220, "with_defects": 164}, "along c, at 300 K": {"pure": 223, "with_defects": 171}, "at 200 K": {"pure": 367, "with_defects": 262}, "at 400 K": {"pure": 157, "with_defects": 123}, "at 600 K": {"pure": 97.0, "with_defects": 81.4}, "with boundaries that limit free paths to 20 nm, at 300 K": {"pure": 20.6, "with_defects": 18.2}, "with boundaries that limit free paths to 100 nm, at 300 K": {"pure": 58.6, "with_defects": 45.9}, "with boundaries that limit free paths to 1000 nm, at 300 K": {"pure": 138, "with_defects": 99.2}}, "below_which_half_of_the_heat_is_carried_by_relaxation_times_at_300_K": {"frequency_THz": {"pure": 3.4}, "free_path_nm": {"pure": 350}}, "mean_scattering_rates_of_phonons_at_300_K_per_ns": {"1 THz": {"by_the_defects": 0.03, "by_their_mass_alone": 0.0012, "by_their_bonds_alone": 0.029, "in_the_pure_crystal": 1.3}, "1.5 THz": {"by_the_defects": 0.15, "by_their_mass_alone": 0.0061, "by_their_bonds_alone": 0.15, "in_the_pure_crystal": 2.4}, "2 THz": {"by_the_defects": 0.48, "by_their_mass_alone": 0.02, "by_their_bonds_alone": 0.49, "in_the_pure_crystal": 4.1}, "3 THz": {"by_the_defects": 2.7, "by_their_mass_alone": 0.12, "by_their_bonds_alone": 3.3, "in_the_pure_crystal": 13}, "4 THz": {"by_the_defects": 15, "by_their_mass_alone": 0.68, "by_their_bonds_alone": 31, "in_the_pure_crystal": 33}, "6 THz": {"by_the_defects": 29, "by_their_mass_alone": 3.7, "by_their_bonds_alone": 36, "in_the_pure_crystal": 29}}}, "lowest_resonance": "none up to 7.8 THz, below which over 90% of the pure crystal's heat is carried", "the_guest's_neighbours": [{"to": "3 N", "distance_Å": 1.98, "stretching_constant_eV_per_Å2": 5.8}, {"to": "1 N", "distance_Å": 1.99, "stretching_constant_eV_per_Å2": 5.5}], "Ga's_neighbours_in_the_pure_crystal": [{"to": "4 N", "distance_Å": 1.95, "stretching_constant_eV_per_Å2": 7.9}], "principal_stiffnesses_against_moving_that_atom_alone_eV_per_Å2": {"Co": [11.3, 11.3, 11.4], "Ga in the pure crystal": [17.7, 18.4, 18.4]}}}, "agreement": "At 300 K, 1e20 of these defects per cm³ lower the mean conductivity by 22% in r²SCAN, 17% in HSE06 and 25% in PBEsol. So the methods roughly agree on the added resistivity, whose largest value is 1.64 times the smallest. Beside that of the Ga that it replaces, the guest's mean stiffness is 36% lower in r²SCAN, 32% lower in HSE06 and 38% lower in PBEsol. In every method the change of the bonds alone scatters more than that of mass. None of them has a resonance in the range that was searched.", "structure": {"host": {"cell_in_Å": {"r²SCAN": {"a": 3.189, "c": 5.193}, "HSE06": {"a": 3.184, "c": 5.18}, "PBEsol": {"a": 3.181, "c": 5.182}}, "sites_in_r²SCAN": [["Ga", "2b", 0.3333, 0.6667, 0.0], ["N", "2b", 0.3333, 0.6667, 0.3768]], "starting_structure": "a calculated one from the Materials Project"}, "the_guest's_place_in_r²SCAN_as_fractions_of_the_cell": [0.333, 0.667, 0.0], "nearby_atoms_in_r²SCAN_in_Å_from_the_guest_with_x_along_a_and_y_in_the_plane_of_a_and_b": [["Co", 0.0, 0.0, 0.0], ["N", -1.64, -0.95, -0.66], ["N", 1.64, -0.95, -0.66], ["N", 0.0, 1.9, -0.66], ["N", 0.0, 0.0, 2.02], ["Ga", 0.0, 1.84, -2.58], ["Ga", 1.58, -0.91, 2.59], ["Ga", 1.59, -0.92, -2.58], ["Ga", -1.58, 2.75, 0.0], ["Ga", 0.0, 1.82, 2.59], ["Ga", 1.6, -2.74, 0.0], ["Ga", 3.17, -0.01, 0.0], ["Ga", 1.58, 2.75, 0.0], ["Ga", -3.17, -0.01, 0.0], ["Ga", -1.58, -0.91, 2.59], ["Ga", -1.59, -0.92, -2.58], ["Ga", -1.59, -2.74, 0.0], ["N", 0.0, 0.0, -3.24]]}, "notes": {"on all the methods": ["These values are for this defect alone, spread at random, with no clusters or precipitates. The higher concentrations may be far more than the crystal can dissolve.", "A charged defect comes with free carriers or with other defects that balance its charge, and their own scattering is left out, as is any heat that carriers conduct. For a shallow dopant, the free carriers can scatter more than the dopant does.", "The charge's pull on the ions is included only within the supercell. In 16 tests in r²SCAN, carrying it on to 11 Å by Coulomb's law typically raised the added resistivity by about 10% (from −4 to +21%), so it's probably a little low here, unless other charges screen that pull. The rates at the lowest frequencies typically rose by half, and at most nearly threefold, while some others fell. In 56 more tests it moved the lowest resonance by over 10% in about a tenth, and at most by a factor of two.", "Scattering by the defect's spin, or by its hopping between equivalent distortions, is left out.", "Spin–orbit coupling is left out.", "In r²SCAN, the added resistivity at 1e20 per cm³ changes by 1.3% without the finest mesh of wavevectors, by relaxation times, and by 13% if the second neighbours' own force constants come from the strain alone.", "The pure crystal's own force constants and scattering rates were calculated once beforehand, in 599 core-hours, which the runs below leave out.", "VASP prints its BRMIX warning once in a charged cell's first, rough run, since that starts from neutral atoms' density. That one is harmless."]}, "run_times": ["r²SCAN relaxation in VASP, 3 runs (72 to 192 atoms): 642 to 4,210 s each on 32 vCPUs (AMD EPYC).", "r²SCAN relaxation in VASP (72 atoms): 349 s on 16 vCPUs (AMD EPYC).", "r²SCAN force constants in VASP, 7 runs (72 atoms): 1,047 to 2,034 s each on 16 vCPUs (AMD EPYC, Intel Xeon).", "the change in the force constants, and the supercell's stability, 4 runs: 1 to 2 s each on 4 vCPUs (AMD EPYC, Intel Xeon).", "r²SCAN force constants in VASP, 3 runs (192 atoms): 4,756 to 12,954 s each on 32 vCPUs (AMD EPYC, Intel Xeon).", "the T-matrix, and the Boltzmann equation in phono3py, 3 runs: 178 to 189 s each on 16 vCPUs (Intel Xeon).", "the scattering's phase shifts, for any resonances, 3 runs: 63 to 89 s each on 16 vCPUs (AMD EPYC, Intel Xeon).", "HSE06 relaxation in VASP (72 atoms): 1,589 s on 32 vCPUs (AMD EPYC).", "HSE06 single point, with the orbitals' phases, in VASP (72 atoms): 735 s on 32 vCPUs (AMD EPYC).", "HSE06 force constants in VASP, 3 runs (72 atoms): 2,541 to 7,237 s each on 32 vCPUs (Intel Xeon).", "PBEsol relaxation in VASP (72 atoms): 421 s on 16 vCPUs (Intel Xeon).", "PBEsol force constants in VASP (72 atoms): 1,679 s on 16 vCPUs (AMD EPYC)."]}